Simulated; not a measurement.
{"formula": "NaTlGaBr3", "space_group": "P2_1/m", "property": "relaxed structure and formation energy", "method": {"name": "r²SCAN+rVV10", "program": "our DFT code"}, "notes": ["A learned potential took the relaxation's first steps, and DFT finished it. No distortion of lower symmetry was looked for, except any that an order of spins or orbitals brings, so the crystal may be unstable against one.", "The values with spin–orbit coupling rest on a further run, with no atom moved. All the others leave it out. In our tests on six compounds, our DFT code and VASP differed by 0.01 eV per atom on average in the coupling's effect on the formation energy.", "The hull is built from a list of measured and predicted phases of these elements, in the same method. Most of those were relaxed by a learned potential and then loosely by DFT, which in a few left the potential's cell as it was.", "Without spin–orbit coupling, which lowers free atoms of Tl, Pb, Bi and Po, the cohesive energy is too high.", "A label such as Br1 counts that element's sites, in the structure's order.", "The formation energy is relative to bcc Na, hcp Tl, α-Ga and solid Br₂.", "Our list of phases has no other structure of this formula, so none was compared.", "Without spin–orbit coupling, the gap in r²SCAN+rVV10 of a halide of Tl or Pb is typically about 10% too narrow."], "structure": {"cell": {"a": 8.358, "b": 4.171, "c": 10.816, "beta": 104.77}, "sites": [["Na", "2e", 0.1442, 0.25, 0.1497], ["Tl", "2e", 0.7512, 0.25, 0.2885], ["Ga", "2e", 0.6062, 0.25, 0.5443], ["Br", "2e", 0.1133, 0.25, 0.8806], ["Br", "2e", 0.1535, 0.25, 0.4249], ["Br", "2e", 0.5951, 0.25, 0.7792]], "relaxed_in": "r²SCAN+rVV10", "before_relaxation": {"source": "a calculated one from the Alexandria database", "space_group": "P2_1/m", "cell": {"a": 8.525, "b": 4.307, "c": 11.167, "beta": 104.32}, "sites": [["Na", "2e", 0.1539, 0.25, 0.1481], ["Tl", "2e", 0.7591, 0.25, 0.283], ["Ga", "2e", 0.6117, 0.25, 0.5456], ["Br", "2e", 0.106, 0.25, 0.8797], ["Br", "2e", 0.157, 0.25, 0.4213], ["Br", "2e", 0.5885, 0.25, 0.7769]]}}, "values": {"formation_energy_eV_per_atom": -1.069, "energy_above_hull_meV_per_atom": 81, "cohesive_energy_eV_per_atom": 2.9, "band_gap_eV": 1.81, "gap_is_direct": false, "least_direct_gap_eV": 1.89, "density_g_per_cm3": 4.89, "volume_Å3_per_atom": 30.39, "magnetic_order": "none", "formation_energy_with_spin_orbit_eV_per_atom": -1.04, "band_gap_with_spin_orbit_eV": 1.76, "least_direct_gap_with_spin_orbit_eV": 1.84, "dimensions_of_bonding": 3, "is_polar": false, "nearest_neighbours_Å": {"Ga–Br": 2.57, "Na–Br": 2.86, "Tl–Br": 3.17}, "neighbours": {"Na": "6 Br at 2.86 to 2.97 Å [NaBr₆ octahedron, angles 85 to 98°]", "Tl": "7 Br at 3.17 to 3.65 Å and 1 Ga at 3.29 Å", "Ga": "3 Br (1 at 2.57 and 2 at 2.86 Å), 2 Ga at 2.75 Å and 1 Tl at 3.29 Å", "Br1": "3 Na (1 at 2.86 and 2 at 2.95 Å) and 2 Tl at 3.17 Å", "Br2": "2 Ga at 2.86 Å, 1 Na at 2.96 Å and 3 Tl (1 at 3.31 and 2 at 3.65 Å)", "Br3": "1 Ga at 2.57 Å, 2 Na at 2.97 Å and 2 Tl at 3.49 Å"}, "shortest_distances_of_other_pairs_Å": {"Na–Tl": 3.95}, "lowest_mixture_of_other_formulas": [{"formula": "TlGaBr3", "space_group": "P2_1/c", "share_of_atoms": 0.417, "formation_energy_eV_per_atom": -0.938, "structure_is_from": "Alexandria"}, {"formula": "NaBr", "space_group": "Fm-3m", "share_of_atoms": 0.333, "formation_energy_eV_per_atom": -1.8, "structure_is_from": "the Materials Project"}, {"formula": "TlBr", "space_group": "Pm-3m", "share_of_atoms": 0.167, "formation_energy_eV_per_atom": -0.954, "structure_is_from": "the Materials Project"}, {"formula": "Ga", "share_of_atoms": 0.083}], "energy_above_that_mixture_meV_per_atom": 81}, "notes_on_the_results": {"notes": ["Through its 6 Br, Na shares a face with 1 Tl, edges with 4 Na, 1 Tl and 2 Ga, and corners with 8 Tl. Through its 7 Br, Tl shares faces with 1 Na and 2 Tl, edges with 1 Na, 2 Tl and 1 Ga, and corners with 8 Na and 6 Ga. Through its 3 Br, Ga shares edges with 2 Na and 1 Tl, and corners with 6 Tl and 2 Ga (Ga–Br–Ga 94°).", "No moments survive from a start with parallel spins.", "The band gap is indirect, from a point near k = (0.5, 0.07, −0.49) to a point near k = (0.48, 0.15, −0.49). At their nearest, the two edges' k-points lie 0.13 Å⁻¹ apart. The least direct gap lies at a point near k = (0.52, 0.13, −0.42). Here k is in the reciprocal axes of the conventional cell."], "on_the_method": {"known_error": "On compounds with a large volume per atom in our tests, it missed measured formation enthalpies by 0.06 eV per atom and volumes by 1.7% on average. Its competing phases and elements may have used any of our builds. Put on one zero, their energies agreed within 0.13 meV per atom in nine of ten, but about one magnetic run in fifty ended in another state."}}, "run_times": {"relaxation_and_ground_state": ["The learned potential PET-MAD, first guess at the structure, which DFT may not use (12 atoms): 12 s on 4 vCPUs (AMD EPYC).", "Our DFT code, r²SCAN+rVV10 single point, 2 runs (12 atoms): 8 s (18 k-points) and 19 s (30 k-points, spin-polarised) on 4 vCPUs (Intel Xeon).", "Our DFT code, r²SCAN+rVV10 relaxation, 2 runs (12 atoms): 9 s (120 k-points, 2 steps) and 34 s (30 k-points, 9 steps) on 16 vCPUs (Intel Xeon).", "Our DFT code, r²SCAN+rVV10 single point with band energies, 3 runs (12 atoms, 30 k-points): from 8 s (bands at 45 k-points) to 11 s (bands at 53 k-points) on 16 vCPUs (Intel Xeon), summing to 29 s.", "Our DFT code, r²SCAN+rVV10 single point with band energies (12 atoms, 30 k-points, bands at 15 k-points): 12 s on 4 vCPUs (Intel Xeon).", "Our DFT code, r²SCAN+rVV10+SOC single point with band energies (12 atoms, 18 k-points, bands at 17 k-points): 14 s on 16 vCPUs (Intel Xeon).", "Together these used 26 vCPU-minutes."]}}